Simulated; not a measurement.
{"formula": "C41H35FeNP2", "space_group": "P1", "property": "relaxed structure and formation energy", "method": {"name": "r²SCAN+rVV10", "program": "dft", "known_error": "On molecular and organic crystals with hydrogen in our tests, none with a Hubbard U, it put 14 formation energies 0.1 eV per atom below their measured enthalpies, and made volumes 5% too small, on average. Its competing phases and elements may have used any of our builds. Put on one zero, their energies agreed within 0.13 meV per atom in nine of ten, but about one magnetic run in fifty ended in another state."}, "notes": ["The hull is built from a list of measured and predicted phases of these elements, in the same method. Most of those were relaxed by a learned potential and then loosely by DFT, which in a few left the potential's cell as it was.", "In our tests the cohesive energies of 22 transition metals missed by 0.4 eV per atom on average, and a compound carries its elements' errors in proportion.", "The formation energy leaves out zero-point energy, which matters with so much hydrogen.", "The cohesive energy is relative to free atoms, and not to free molecules.", "An organic compound can lie far above the hull and still keep, since its bonds change only over high barriers.", "The groups are judged by their atoms' distances, and leave out bonds to metals.", "A label such as H1 counts that element's sites, in the structure's order.", "Our list of phases has no other structure of this formula, so none was compared.", "In a crystal of molecules, the gap in r²SCAN+rVV10 was typically 35 to 45% narrower than by G₀W₀ in our tests."], "structure": {"cell": {"a": 9.251, "b": 10.229, "c": 10.223, "alpha": 112.95, "beta": 111.93, "gamma": 98.11}, "sites": [["N", "1a", -0.0035, -0.0112, -0.0002], ["H", "1a", 0.0134, 0.2767, 0.4537], ["H", "1a", 0.0314, 0.0189, 0.2734], ["H", "1a", 0.0307, 0.7912, 0.6829], ["H", "1a", 0.0726, 0.4192, 0.099], ["H", "1a", 0.105, 0.0715, 0.4807], ["H", "1a", 0.1323, 0.6991, 0.8889], ["H", "1a", 0.1625, 0.4662, 0.4408], ["H", "1a", 0.1879, 0.6681, 0.1302], ["H", "1a", 0.1973, 0.8902, 0.4483], ["H", "1a", 0.2164, 0.3049, 0.7507], ["H", "1a", 0.2109, 0.2892, 0.2545], ["H", "1a", 0.3308, 0.7167, 0.5074], ["H", "1a", 0.3437, 0.7327, 0.811], ["H", "1a", 0.3405, 0.1945, 0.0818], ["H", "1a", 0.3533, 0.3468, 0.5422], ["H", "1a", 0.3875, 0.9673, 0.8464], ["H", "1a", 0.4059, 0.91, 0.2888], ["H", "1a", 0.4707, 0.6185, 0.6402], ["H", "1a", 0.5046, 0.4643, 0.8689], ["H", "1a", 0.4938, 0.6597, 0.2189], ["H", "1a", 0.5022, 0.8431, 0.1078], ["H", "1a", 0.5337, 0.0666, 0.6106], ["H", "1a", 0.5955, 0.1392, 0.1825], ["H", "1a", 0.6169, 0.3061, 0.649], ["H", "1a", 0.6766, 0.1253, 0.9604], ["H", "1a", 0.679, 0.666, 0.4982], ["H", "1a", 0.7027, 0.9184, 0.7395], ["H", "1a", 0.736, 0.3766, 0.9738], ["H", "1a", 0.7529, 0.6096, 0.7642], ["H", "1a", 0.7204, 0.5617, 0.2393], ["H", "1a", 0.8327, 0.1478, 0.2736], ["H", "1a", 0.8543, 0.3877, 0.2991], ["H", "1a", 0.9084, 0.7152, 0.0571], ["H", "1a", 0.9055, 0.198, 0.8265], ["H", "1a", 0.9672, 0.4795, 0.6174], ["Fe", "1a", 0.7377, 0.9387, 0.4823], ["C", "1a", 0.0141, 0.9476, 0.8853], ["C", "1a", 0.0319, 0.9066, 0.743], ["C", "1a", 0.0506, 0.4316, 0.9933], ["C", "1a", 0.0852, 0.5887, 0.8751], ["C", "1a", 0.1022, 0.5417, 0.4114], ["C", "1a", 0.1156, 0.5719, 1.0108], ["C", "1a", 0.1146, 0.0304, 0.7254], ["C", "1a", 0.1207, 0.7808, 0.4153], ["C", "1a", 0.197, 0.6822, 0.4501], ["C", "1a", 0.2808, 0.123, 0.7876], ["C", "1a", 0.3167, 0.2643, 0.7941], ["C", "1a", 0.3288, 0.2734, 0.304], ["C", "1a", 0.4137, 0.0755, 0.8496], ["C", "1a", 0.4004, 0.2178, 0.2057], ["C", "1a", 0.4073, 0.3043, 0.4633], ["C", "1a", 0.4791, 0.3544, 0.862], ["C", "1a", 0.4682, 0.7305, 0.866], ["C", "1a", 0.4795, 0.8778, 0.3736], ["C", "1a", 0.5266, 0.7468, 0.338], ["C", "1a", 0.5387, 0.6656, 0.7695], ["C", "1a", 0.5479, 0.9619, 0.5445], ["C", "1a", 0.5759, 0.1652, 0.9151], ["C", "1a", 0.5466, 0.1882, 0.2643], ["C", "1a", 0.5563, 0.2796, 0.5238], ["C", "1a", 0.5566, 0.7913, 0.0323], ["C", "1a", 0.6097, 0.3055, 0.922], ["C", "1a", 0.6228, 0.7489, 0.4854], ["C", "1a", 0.6351, 0.8824, 0.6127], ["C", "1a", 0.6265, 0.2186, 0.4243], ["C", "1a", 0.6972, 0.6602, 0.8388], ["C", "1a", 0.7156, 0.7859, 0.1027], ["C", "1a", 0.7847, 0.7194, 0.0042], ["C", "1a", 0.8544, 0.5967, 0.2991], ["C", "1a", 0.9196, 0.1658, 0.3915], ["C", "1a", 0.9275, 0.3226, 0.7039], ["C", "1a", 0.9303, 0.4981, 0.3333], ["C", "1a", 0.9562, 0.3076, 0.8405], ["C", "1a", 0.9487, 0.7398, 0.3415], ["C", "1a", 0.9524, 0.9816, 0.6376], ["C", "1a", 0.9917, 0.4647, 0.7224], ["C", "1a", 0.9962, 0.0408, 0.3688], ["P", "1a", 0.8015, 0.1583, 0.503], ["P", "1a", 0.8412, 0.8723, 0.3214]], "relaxed_in": "r²SCAN+rVV10", "before_relaxation": {"source": "a measured one from the Crystallography Open Database", "space_group": "P1", "cell": {"a": 9.502, "b": 10.388, "c": 10.507, "alpha": 112.47, "beta": 112.49, "gamma": 98.28}, "sites": [["N", "1a", 0, 0, 0], ["H", "1a", 0.0039, 0.2578, 0.455], ["H", "1a", 0.024, 0.0207, 0.2939], ["H", "1a", 0.0374, 0.8158, 0.7027], ["H", "1a", 0.0543, 0.4159, 0.0672], ["H", "1a", 0.0935, 0.0695, 0.4738], ["H", "1a", 0.1245, 0.67, 0.8788], ["H", "1a", 0.1457, 0.4714, 0.4121], ["H", "1a", 0.1684, 0.6417, 0.0941], ["H", "1a", 0.1811, 0.8713, 0.4422], ["H", "1a", 0.2303, 0.2979, 0.764], ["H", "1a", 0.27, 0.318, 0.2683], ["H", "1a", 0.3011, 0.7026, 0.4833], ["H", "1a", 0.3806, 0.7479, 0.8418], ["H", "1a", 0.3816, 0.2164, 0.1119], ["H", "1a", 0.3823, 0.3544, 0.5211], ["H", "1a", 0.3842, 0.9816, 0.8363], ["H", "1a", 0.4176, 0.8996, 0.2957], ["H", "1a", 0.4922, 0.6464, 0.6849], ["H", "1a", 0.4929, 0.4404, 0.8656], ["H", "1a", 0.5027, 0.669, 0.2385], ["H", "1a", 0.5234, 0.8397, 0.1093], ["H", "1a", 0.5388, 0.0488, 0.5953], ["H", "1a", 0.6038, 0.1496, 0.2047], ["H", "1a", 0.6129, 0.2989, 0.6193], ["H", "1a", 0.6465, 0.126, 0.9372], ["H", "1a", 0.6711, 0.6737, 0.4982], ["H", "1a", 0.6906, 0.9108, 0.7188], ["H", "1a", 0.701, 0.3562, 0.9518], ["H", "1a", 0.7439, 0.6292, 0.7939], ["H", "1a", 0.7456, 0.5732, 0.2562], ["H", "1a", 0.8481, 0.1488, 0.2944], ["H", "1a", 0.8669, 0.4049, 0.2932], ["H", "1a", 0.8881, 0.719, 0.0596], ["H", "1a", 0.9032, 0.2116, 0.8188], ["H", "1a", 0.9779, 0.4674, 0.6309], ["Fe", "1a", 0.7396, 0.9365, 0.4825], ["C", "1a", 0.0166, 0.9574, 0.8897], ["C", "1a", 0.031, 0.9147, 0.7513], ["C", "1a", 0.0391, 0.4256, 0.979], ["C", "1a", 0.0815, 0.5772, 0.8667], ["C", "1a", 0.0966, 0.5385, 0.3944], ["C", "1a", 0.1057, 0.5606, 0.9945], ["C", "1a", 0.1122, 0.0307, 0.7277], ["C", "1a", 0.117, 0.778, 0.4131], ["C", "1a", 0.189, 0.6765, 0.4374], ["C", "1a", 0.2767, 0.1228, 0.7881], ["C", "1a", 0.3135, 0.262, 0.7987], ["C", "1a", 0.361, 0.2924, 0.3075], ["C", "1a", 0.4049, 0.0742, 0.8416], ["C", "1a", 0.4276, 0.2316, 0.2144], ["C", "1a", 0.4284, 0.3153, 0.4579], ["C", "1a", 0.4709, 0.3475, 0.8595], ["C", "1a", 0.4838, 0.7431, 0.8865], ["C", "1a", 0.4857, 0.8745, 0.3734], ["C", "1a", 0.532, 0.7472, 0.3429], ["C", "1a", 0.5497, 0.6815, 0.7925], ["C", "1a", 0.5519, 0.9556, 0.5385], ["C", "1a", 0.5622, 0.1605, 0.9021], ["C", "1a", 0.562, 0.1929, 0.2706], ["C", "1a", 0.5656, 0.2801, 0.5156], ["C", "1a", 0.5693, 0.7979, 0.0469], ["C", "1a", 0.5948, 0.2977, 0.9109], ["C", "1a", 0.6258, 0.7496, 0.4854], ["C", "1a", 0.6351, 0.8798, 0.6064], ["C", "1a", 0.6356, 0.2171, 0.4229], ["C", "1a", 0.6996, 0.6722, 0.8575], ["C", "1a", 0.7239, 0.7912, 0.1159], ["C", "1a", 0.7858, 0.7262, 0.017], ["C", "1a", 0.8577, 0.6001, 0.3017], ["C", "1a", 0.9195, 0.1617, 0.3968], ["C", "1a", 0.9246, 0.3158, 0.6975], ["C", "1a", 0.9303, 0.4994, 0.3248], ["C", "1a", 0.9483, 0.3031, 0.8295], ["C", "1a", 0.9497, 0.7409, 0.3455], ["C", "1a", 0.9524, 0.9802, 0.6391], ["C", "1a", 0.9926, 0.4558, 0.7181], ["C", "1a", 0.9959, 0.0397, 0.3773], ["P", "1a", 0.803, 0.1545, 0.5024], ["P", "1a", 0.8447, 0.8728, 0.3289]]}}, "values": {"formation_energy_eV_per_atom": 0.045, "energy_above_hull_meV_per_atom": 211, "cohesive_energy_eV_per_atom": 5.14, "band_gap_eV": 2.4, "gap_is_direct": false, "least_direct_gap_eV": 2.42, "density_g_per_cm3": 1.41, "volume_Å3_per_atom": 9.73, "magnetic_order": "none", "covalent_groups_of_non_metals_per_formula_unit": {"C10H6N": 1, "C26H24P2": 1, "C5H5": 1}, "dimensions_of_bonding": 0, "is_polar": true, "nearest_neighbours_Å": {"H–C": 1.08, "N–C": 1.16, "C–C": 1.32, "C–P": 1.82, "Fe–C": 1.87}, "neighbours": {"N": "1 C at 1.16 Å", "H1, H2, H3, H4, H5, H6, H7, H8, H9, H10, H11, H12, H13, H14, H15, H16, H17, H18, H19, H20, H21, H22, H23, H24, H25, H26, H27, H28, H29, H30, H31, H32, H33, H34 and H35": "1 C at 1.08 to 1.09 Å", "Fe": "6 C (1 at 1.87, 3 at 2.09 and 2 at 2.10 Å) and 2 P at 2.14 Å", "C1": "1 N at 1.16 Å and 1 C at 1.43 Å (N–C–C 175°)", "C2": "1 H at 1.09 Å and 3 C (1 at 1.43, 1 at 1.49 and 1 at 1.58 Å)", "C3, C4, C5, C6, C8, C9, C11, C12, C13, C14, C15, C16, C17, C20, C22, C23, C24, C25, C26, C30, C32, C33, C36, C37 and C40": "1 H at 1.08 to 1.09 Å and 2 C at 1.39 to 1.41 Å (C–C–C 119 to 121°)", "C7 and C10": "3 C at 1.32 to 1.49 Å", "C18, C19, C21, C27 and C28": "1 H at 1.08 Å, 2 C at 1.42 to 1.43 Å (C–C–C 107 to 108°) and 1 Fe at 2.09 to 2.10 Å", "C29, C31, C35 and C38": "2 C at 1.39 to 1.40 Å (119° apart) and 1 P at 1.82 to 1.84 Å", "C34 and C41": "2 H at 1.09 Å (108 to 109° apart), 1 C at 1.53 Å and 1 P at 1.84 to 1.86 Å (C–C–P 107 to 110°)", "C39": "2 C at 1.32 and 1.58 Å (61° apart) and 1 Fe at 1.87 Å", "P1 and P2": "3 C at 1.82 to 1.86 Å and 1 Fe at 2.14 Å"}, "lowest_mixture_of_other_formulas": [{"formula": "CH4", "space_group": "I-43m", "share_of_atoms": 0.539, "formation_energy_eV_per_atom": -0.258, "structure_is_from": "the Materials Project"}, {"formula": "C", "share_of_atoms": 0.405}, {"formula": "PN2H", "space_group": "P2_12_12_1", "share_of_atoms": 0.025, "formation_energy_eV_per_atom": -0.521, "structure_is_from": "the Materials Project"}, {"formula": "FeP2", "space_group": "Pnnm", "share_of_atoms": 0.019, "formation_energy_eV_per_atom": -0.464, "structure_is_from": "the Materials Project"}, {"formula": "FeP", "space_group": "Pnma", "share_of_atoms": 0.013, "formation_energy_eV_per_atom": -0.48, "structure_is_from": "the Materials Project"}], "energy_above_that_mixture_meV_per_atom": 211}, "measured": ["Measured at 295 K: a = 9.502 Å, b = 10.388 Å, c = 10.507 Å, α = 112.47°, β = 112.49° and γ = 98.28° (Yen et al., Organometallics, 2007; COD 4072764). The relaxed volume is 6.5% smaller. In the measured cell, the relaxed fractional coordinates put the farthest atom 0.51 Å from its measured place."], "notes_on_the_results": {"notes": ["DFT reaches this structure both by itself and after a learned potential has taken the relaxation's first steps. No distortion of lower symmetry was looked for, except any that an order of spins or orbitals brings, so the crystal may be unstable against one.", "Its volume ends 7% smaller than in the measured structure from which it began. The calculation leaves out thermal and zero-point expansion.", "The strongest bonds, judged by their lengths, form separate FeC₄₁P₂NH₃₅ groups, and the shortest contact between those is H–H at 2.16 Å. Between atoms other than H it is N–C at 3.17 Å.", "The formation energy is relative to N₂ molecules, H₂ molecules, ferromagnetic bcc Fe, graphite and black P (measured enthalpies usually start from red P or else from white P, which lies higher).", "No moments survive from a start with parallel spins.", "The band gap is indirect, from the zone-boundary point k = (0.5, 0, 0) to the zone-boundary point k = (0.5, 0, −0.5). The least direct gap lies at the zone-boundary point k = (0.5, 0, −0.5). Here k is in the reciprocal axes of the conventional cell."]}, "run_times": {"relaxation_and_ground_state": ["The learned potential PET-OMat, first guess at the structure, which DFT may not use (80 atoms): 69 s on 4 vCPUs (AMD EPYC).", "r²SCAN+rVV10 single point, 2 runs (80 atoms, spin-polarised): 24 s (12 k-points) and 36 s (18 k-points) on 16 vCPUs (AMD EPYC).", "r²SCAN+rVV10 relaxation, 4 runs (80 atoms): from 19 s (18 k-points, 2 steps) to 63 s (12 k-points, 16 steps) on 16 vCPUs (AMD EPYC), summing to 2.8 min.", "r²SCAN+rVV10 single point with band energies, 3 runs (80 atoms, 18 k-points): from 26 s (bands at 15 k-points) to 46 s (bands at 68 k-points) on 16 vCPUs (AMD EPYC), summing to 1.8 min.", "Together these used 94 vCPU-minutes."]}}